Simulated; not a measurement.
{"formula": "Ti10Sn6Sb", "space_group": "P-31m", "property": "relaxed structure and formation energy", "method": {"name": "r²SCAN", "program": "dft", "known_error": "On alloys and other crystals with few anions or none in our tests, it missed measured formation enthalpies by 0.05 eV per atom and volumes by 1.5% on average. Its competing phases and elements may have used any of our builds. Put on one zero, their energies agreed within 0.13 meV per atom in nine of ten, but about one magnetic run in fifty ended in another state."}, "notes": ["A learned potential took the relaxation's first steps, and DFT finished it. No distortion of lower symmetry was looked for, except any that an order of spins or orbitals brings, so the crystal may be unstable against one.", "The values with spin–orbit coupling rest on a further run, with no atom moved and the spins started along c. All the others leave it out.", "The hull is built from a list of measured and predicted phases of these elements, in the same method. Most of those were relaxed by a learned potential and then loosely by DFT, which in a few left the potential's cell as it was.", "In our tests the cohesive energies of 22 transition metals missed by 0.4 eV per atom on average, and a compound carries its elements' errors in proportion.", "The states at the Fermi level are averaged over about 0.1 eV.", "A label such as Ti1 counts that element's sites, in the structure's order.", "The formation energy is relative to ω-Ti (lower in r²SCAN than its usual form), grey Sn and rhombohedral Sb.", "Our list of phases has no other structure of this formula, so none was compared.", "r²SCAN puts grey tin, the reference for Sn, about 0.1 eV per atom too far below white tin, the metal (against the real difference in Mehl et al., arXiv:2010.07168). So a metal's formation energy can be about 0.1 eV too high for each Sn atom, as our fit to measured intermetallics also finds, with a wide scatter. That changes its energy above the hull only where elemental Sn is a competing phase."], "caution": "Some of these results are doubtful; see the notes after them.", "structure": {"cell": {"a": 8.189, "c": 5.589}, "sites": [["Ti", "2c", "1/3", "2/3", 0], ["Ti", "2d", "1/3", "2/3", 0.5], ["Ti", "6k", 0.2668, 0, 0.2736], ["Sn", "6k", 0.3893, 0, 0.7558], ["Sb", "1a", 0, 0, 0]], "relaxed_in": "r²SCAN", "before_relaxation": {"source": "a guess, made by putting other elements into another crystal's structure, and relaxing or resizing it with learned potentials", "space_group": "P-31m", "cell": {"a": 8.209, "c": 5.58}, "sites": [["Ti", "2c", "1/3", "2/3", 0], ["Ti", "2d", "1/3", "2/3", 0.5], ["Ti", "6k", 0.2677, 0, 0.2737], ["Sn", "6k", 0.3885, 0, 0.7568], ["Sb", "1a", 0, 0, 0]]}}, "values": {"formation_energy_eV_per_atom": -0.438, "energy_above_hull_meV_per_atom": 0, "cohesive_energy_eV_per_atom": 4.49, "band_gap_eV": 0.0, "states_at_fermi_level_per_eV_per_atom": 0.56, "unenhanced_sommerfeld_coefficient_mJ_per_K2_per_mol_of_atoms": 1.32, "density_g_per_cm3": 6.72, "volume_Å3_per_atom": 19.09, "magnetic_order": "antiferromagnetic", "kind_of_order_is_decided_in_this_method": true, "net_moment_μB_per_formula_unit": 0.0, "formation_energy_with_spin_orbit_eV_per_atom": -0.439, "band_gap_with_spin_orbit_eV": 0.0, "states_at_fermi_level_with_spin_orbit_per_eV_per_atom": 0.56, "dimensions_of_bonding": 3, "is_polar": false, "nearest_neighbours_Å": {"Ti–Sb": 2.67, "Ti–Ti": 2.79, "Ti–Sn": 2.82}, "neighbours": {"Ti1": "8 Ti (2 at 2.79 and 6 at 3.40 Å) and 6 Sn at 2.88 Å", "Ti2": "8 Ti (2 at 2.79 and 6 at 3.29 Å) and 6 Sn at 2.91 Å", "Ti3": "1 Sb at 2.67 Å, 5 Sn at 2.82 to 3.06 Å and 6 Ti (2 at 3.29, 2 at 3.34 and 2 at 3.40 Å)", "Sn": "9 Ti at 2.82 to 3.06 Å and 1 Sn at 3.28 Å", "Sb": "6 Ti at 2.67 Å [octahedron]"}, "shortest_distances_of_other_pairs_Å": {"Sn–Sb": 3.47}, "lowest_mixture_of_other_formulas": [{"formula": "Ti6Sn5", "space_group": "P6_3/mmc", "share_of_atoms": 0.555, "formation_energy_eV_per_atom": -0.397, "structure_is_from": "the Materials Project"}, {"formula": "Ti5Sn3", "space_group": "P6_3/mcm", "share_of_atoms": 0.269, "formation_energy_eV_per_atom": -0.388, "structure_is_from": "the Materials Project"}, {"formula": "Ti2Sb", "space_group": "Cmce", "share_of_atoms": 0.176, "formation_energy_eV_per_atom": -0.551, "structure_is_from": "our own calculations"}], "energy_above_that_mixture_meV_per_atom": -16}, "notes_on_the_results": {"notes": ["The relaxed crystal is itself among the listed phases, one built by analogy with a form of Ti₁₀CuSn₆.", "Only some starts reach its moments, and DFT often gives such a metal moments that the real one lacks, so this one's may not be real."]}, "run_times": {"relaxation_and_ground_state": ["The learned potential PET-MAD, first guess at the structure, which DFT may not use (17 atoms): 16 s on 4 vCPUs (AMD EPYC).", "r²SCAN single point, 5 runs (17 atoms): from 17 s (175 k-points, light settings) to 43 s (36 k-points, spin-polarised) on 4 vCPUs (AMD EPYC), summing to 2.4 min.", "r²SCAN single point, 14 runs: from 8 s (17 atoms, 175 k-points, spin-polarised, light settings) to 2.0 min (34 atoms, 180 k-points, spin-polarised) on 16 vCPUs (AMD EPYC), summing to 9.0 min.", "r²SCAN relaxation, 3 runs: from 11 s (17 atoms, 175 k-points, 4 steps) to 2.0 min (34 atoms, 180 k-points, spin-polarised, 5 steps) on 16 vCPUs (AMD EPYC), summing to 2.4 min.", "r²SCAN single point with band energies (34 atoms, 180 k-points, bands at 50 k-points, spin-polarised): 2.6 min on 16 vCPUs (AMD EPYC).", "r²SCAN single point with density of states (34 atoms, 48 k-points, 384-point k-mesh for the density of states, spin-polarised): 44 s on 16 vCPUs (AMD EPYC).", "r²SCAN+SOC single point with density of states (34 atoms, 48 k-points, 384-point k-mesh for the density of states): 3.1 min on 16 vCPUs (AMD EPYC).", "Together these used 5.0 vCPU-hours."]}}